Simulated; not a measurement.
{"formula": "La2ZrS5", "space_group": "Pnma", "property": "the gap and the moments in a hybrid functional", "method": {"name": "a hybrid functional, starting from the crystal as relaxed in r²SCAN", "program": "dft", "settings": {"hybrid": "r2SCAN0"}, "run_in": "r²SCAN0", "as_run": ["The DFT code calculated the crystal as relaxed in r²SCAN, with no atom moved, in r²SCAN0, which has 25% exact exchange at every range, with the rest of exchange and correlation from r²SCAN."], "in_general": "Bands and any moments are made self-consistent in the hybrid from the ground state's magnetic order, with atoms held and without spin–orbit coupling. The less a crystal screens, the more exact exchange it needs. In our tests against 125 nonmagnetic solids' measured gaps, HSE06 was mostly nearer where PBE0 gave under 5 eV, which averaged 0.5 too wide. PBE0 was nearer above. Beyond 6.5 eV both fell short. The DFT code gives the levels and the moments, and our own scripts find the band edges among them."}, "notes": ["The DFT code calculated the crystal as relaxed in r²SCAN, with no atom moved, in r²SCAN0, which has 25% exact exchange at every range, with the rest of exchange and correlation from r²SCAN."], "values": {"band_gap_by_r²SCAN0_in_eV": 2.78}, "structure": {"cell": {"a": 11.599, "b": 8.224, "c": 7.445}, "sites": [["La", "8d", 0.1724, 0.0013, 0.0529], ["Zr", "4c", 0.0093, 0.25, 0.5729], ["S", "4c", 0.0046, 0.25, 0.9417], ["S", "4c", 0.19, 0.25, 0.3576], ["S", "4c", 0.2932, 0.25, 0.8368], ["S", "8d", 0.0762, 0.5339, 0.6739]], "relaxed_in": "r²SCAN", "starting_structure": "a measured one from the Crystallography Open Database"}, "notes_on_the_results": {"notes": ["Band gap (r²SCAN0): 2.78 eV, direct, at Γ. r²SCAN's own gap is 1.42 eV, and direct."]}, "run_times": {"this_calculation": ["r²SCAN0 single point with band energies (32 atoms, 18 k-points, bands at 1 k-point): 56 s on 32 vCPUs (Intel Xeon)."]}}